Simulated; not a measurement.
{"material": "NbAu₂ on c-BN(001)", "family": "contacts to nitride semiconductors", "design": {"semiconductor": "c-BN", "face": "(001)", "contact": "NbAu2"}, "name": "NbAu₂ on c-BN(001)", "semiconductor": "c-BN", "semiconductor_face": "(001)", "contact": "NbAu2", "contact_structure": "relaxed from COD 1510446", "contact_space_group": "P6/mmm", "spin": "none, so any magnetic order is left out", "terminating_element": null, "segregated_element": null, "method": "Periodic cells of alternating semiconductor and contact, each with two interfaces and its own orientation of the contact, which takes the strain. The learned potential PET-MAD chose each cell's endings and arrangement. Our DFT code then relaxed all but the semiconductor's middle in r²SCAN (PAW, 480 eV). A barrier joins r²SCAN's Fermi level to the bulk's HSE06 band edges through the electrostatic potential in that middle, with spin–orbit coupling in the valence edge. It and the interface energy are means of the cell's two interfaces. The interface energy is against the bulk semiconductor and the strained contact, whose strain energy is the learned potential's, at the chemical potentials given, which are in the middle of any range that is left free, and against the pure element for any added atoms. That with no reservoir has each cell at the potentials that favour it least, of those that the two crystals allow. A relaxation has settled once its forces are under 0.12 eV/Å and the next step promises under 0.03 eV, or once they are under 0.35 eV/Å and two steps have gained under 0.03 eV.", "check_against_measurements": {"summary": "This method failed its comparison with measurements on such contacts. Against published electron barriers of 13 contacts on GaN and AlN, it was 1.16 eV off (root mean square), though studies of n-type and p-type layers differ by more than that among themselves. Within one study, the difference between two contacts was 1.00 eV off, which is worse than the 0.42 eV of predicting none. AlGaN₂, BN, most compounds and interface energies are unchecked. That comparison came before the search was made to favour stoichiometric faces, and a rerun of most of its cases was still worse than predicting none. The calculated gaps of GaN and AlN are 3.15 and 5.61 eV, against a measured 3.43 (Liu et al., MRS Proceedings) and 6.02 (Physical Review B 82, 075208, 2010). So these values are this method's, and aren't known to be a real contact's.", "properties": {}}, "notes": ["with one cell, the barrier is that of the arrangement found, and another search could give a different one", "every interface is clean and at 0 K; the search lets the outer 3 to 4 Å of each crystal mix, which for a reactive metal can take up most or all of the contact, as that may be only 11 Å thick", "the search is short and can miss the lowest arrangement, and the barriers have no image lowering or band bending", "the k-mesh is shifted to leave out the zone's centre, so states at a band's very edge aren't sampled; a negative barrier means that the Fermi level lies in the band, and its size is rough", "VASP supplied the band edges' small steps from the k-mesh to the true extrema, and the spin–orbit shift", "in choosing the cells, any more or less N than a stoichiometric face has was priced at whichever end of the semiconductor's range of chemical potentials favours it least"], "electron_barrier_eV": 2.9, "hole_barrier_eV": 2.88, "hse06_band_gap_eV": 5.78, "interface_energy_J_per_m2": 4.24, "interface_energy_with_no_reservoir_J_per_m2": 4.6, "values_are": "means over the cells", "cells_without_a_result": 0, "barrier_standard_error_eV": 0.27, "barrier_standard_error_is": "from the 0.27 eV by which such a contact's cells usually scatter", "chemical_potentials_against_the_elements_eV": {"B": -1.32, "N": -1.32, "Nb": -0.25, "Au": -0.13}, "cells": [{"contact_face": "(10-11)", "contact_strains_percent": [6.0, -5.2], "area_angstrom2": 45.7, "formula": "Au22B70N71Nb14", "electron_barrier_eV": 2.9, "hole_barrier_eV": 2.88, "interface_energy_J_per_m2": 4.24, "rough_electron_barriers_at_the_semiconductors_upper_and_lower_faces_from_the_field_in_its_middle_eV": [2.72, 3.09], "k_mesh": [6, 4, 1], "largest_force_eV_per_angstrom": 0.188, "relaxation_settled": true, "thickest_mixed_layer_angstrom": 0.0, "contact_atoms": 36, "contact_atoms_over_3.6_angstrom_from_the_semiconductors": 23, "structure_from_the_learned_potential": {"lattice_angstrom": [[2.555, 5.11, 0.0], [-7.665, 2.555, 0.0], [-2.193, -0.243, 32.934]], "species": ["Au", "Nb", "Nb", "Au", "Au", "Au", "Au", "Nb", "Nb", "Au", "Nb", "Au", "N", "N", "N", "N", "B", "B", "B", "B", "B", "B", "B", "N", "N", "N", "N", "N", "N", "N", "B", "B", "B", "B", "B", "B", "B", "N", "N", "N", "N", "N", "N", "N", "B", "B", "B", "B", "B", "B", "B", "N", "N", "N", "N", "N", "N", "N", "B", "B", "B", "B", "B", "B", "B", "N", "N", "N", "N", "N", "N", "N", "B", "B", "B", "B", "B", "B", "B", "N", "N", "N", "N", "N", "N", "N", "B", "B", "B", "B", "B", "B", "B", "N", "N", "N", "N", "N", "N", "N", "B", "B", "B", "B", "B", "B", "B", "N", "N", "N", "N", "N", "N", "N", "B", "B", "B", "B", "B", "B", "B", "N", "N", "N", "N", "N", "N", "N", "B", "B", "B", "B", "B", "B", "B", "N", "N", "N", "N", "N", "N", "N", "B", "B", "B", "B", "B", "B", "B", "N", "N", "N", "N", "Nb", "Au", "Nb", "Nb", "Au", "Au", "Au", "Au", "Nb", "Nb", "Au", "Au", "Au", "Au", "Nb", "Nb", "Au", "Au", "Au", "Au", "Nb", "Nb", "Au", "Au"], "cartesian_positions_angstrom": [[-0.037, 3.256, -14.521], [-4.702, 5.279, -14.013], [-2.055, 1.278, -14.083], [-6.822, 3.323, -13.678], [-1.928, 4.872, -13.226], [-4.225, 2.583, -13.153], [1.399, 4.4, -12.48], [-0.568, 2.603, -11.658], [-3.745, 6.597, -11.461], [-5.684, 4.186, -11.202], [-0.45, 6.042, -11.002], [-2.932, 3.832, -10.756], [-1.121, 1.304, -10.361], [-0.04, 3.942, -9.97], [-5.025, 6.438, -9.922], [-2.457, 6.355, -9.92], [1.302, 3.868, -9.15], [-3.808, 6.379, -9.012], [-1.16, 3.842, -9.006], [-1.407, 1.275, -8.979], [-4.129, 3.807, -8.917], [-1.343, 6.37, -8.927], [-5.918, 3.834, -8.895], [-6.369, 5.118, -8.174], [-1.311, 2.556, -8.163], [1.269, 5.123, -8.146], [-6.356, 2.561, -8.121], [-3.828, 5.112, -8.089], [-1.312, 5.074, -8.089], [-3.85, 2.531, -8.062], [0.022, 2.547, -7.249], [-7.659, 2.581, -7.236], [-2.564, 2.56, -7.201], [0.002, 5.089, -7.204], [-5.105, 5.136, -7.191], [-2.57, 5.09, -7.18], [-5.114, 2.538, -7.153], [-0.002, 1.289, -6.335], [0.009, 3.817, -6.331], [-2.555, 1.267, -6.326], [-5.112, 6.409, -6.325], [-5.118, 3.837, -6.3], [-2.559, 3.821, -6.301], [-2.565, 6.376, -6.283], [-1.279, 1.281, -5.416], [-6.395, 3.843, -5.405], [1.282, 3.833, -5.414], [-1.273, 3.828, -5.41], [-1.272, 6.38, -5.401], [-3.844, 6.39, -5.396], [-3.836, 3.834, -5.395], [1.274, 2.561, -4.508], [1.278, 5.11, -4.522], [-3.836, 5.111, -4.504], [-1.271, 5.106, -4.51], [-1.276, 2.555, -4.516], [-6.392, 2.56, -4.51], [-3.834, 2.551, -4.509], [2.551, 5.112, -3.609], [-0.002, 2.556, -3.606], [-5.11, 2.556, -3.607], [-5.111, 5.111, -3.605], [0.006, 5.11, -3.608], [-2.554, 2.554, -3.608], [-2.553, 5.11, -3.607], [0.0, 1.278, -2.71], [0.0, 3.832, -2.71], [-5.11, 3.832, -2.71], [-5.11, 6.387, -2.71], [-2.555, 1.278, -2.71], [-2.555, 3.832, -2.71], [-2.555, 6.387, -2.71], [-3.832, 6.387, -1.807], [-6.387, 3.832, -1.807], [-1.278, 6.387, -1.807], [-3.832, 3.832, -1.807], [1.278, 3.832, -1.807], [-1.278, 1.278, -1.807], [-1.278, 3.832, -1.807], [-6.387, 2.555, -0.903], [-6.387, 5.11, -0.903], [-3.832, 2.555, -0.903], [-3.832, 5.11, -0.903], [1.278, 5.11, -0.903], [-1.278, 2.555, -0.903], [-1.278, 5.11, -0.903], [-2.555, 5.11, 0.0], [-5.11, 2.555, 0.0], [0.0, 5.11, 0.0], [-2.555, 2.555, 0.0], [-5.11, 5.11, 0.0], [0.0, 0.0, 0.0], [0.0, 2.555, 0.0], [-2.555, 6.387, 0.903], [-5.11, 3.832, 0.903], [-2.555, 1.278, 0.903], [-2.555, 3.832, 0.903], [-5.11, 6.387, 0.903], [0.0, 1.278, 0.903], [0.0, 3.832, 0.903], [-1.278, 3.832, 1.807], [-1.278, 6.387, 1.807], [1.278, 3.832, 1.807], [-1.278, 1.278, 1.807], [-3.832, 3.832, 1.807], [-3.832, 6.387, 1.807], [-6.387, 3.832, 1.807], [-1.278, 5.11, 2.71], [-3.832, 2.555, 2.71], [1.278, 5.11, 2.71], [-1.278, 2.555, 2.71], [-3.832, 5.11, 2.71], [-6.387, 2.555, 2.71], [-6.387, 5.11, 2.71], [0.0, 2.557, 3.599], [0.001, 5.111, 3.6], [-5.112, 5.111, 3.606], [-0.0, -0.009, 3.606], [-2.554, 2.553, 3.606], [-2.551, 5.108, 3.6], [-5.108, 2.555, 3.601], [-5.11, 3.832, 4.517], [-2.558, 1.272, 4.514], [-0.002, 1.274, 4.506], [0.0, 3.838, 4.505], [-2.545, 6.381, 4.509], [-2.549, 3.836, 4.517], [-5.109, 6.381, 4.519], [-3.827, 3.845, 5.384], [-1.278, 1.273, 5.386], [-1.258, 3.828, 5.392], [-6.396, 3.836, 5.388], [-3.818, 6.38, 5.4], [1.263, 3.831, 5.403], [-3.833, 1.276, 5.41], [-1.266, 2.565, 6.276], [-3.822, 5.099, 6.306], [-6.377, 2.547, 6.297], [1.264, 5.103, 6.318], [-3.826, 2.529, 6.32], [1.255, 2.575, 6.331], [-1.26, 5.13, 6.376], [-5.099, 2.741, 7.104], [-0.022, 2.411, 7.173], [-2.546, 4.922, 7.186], [-2.532, 2.587, 7.175], [0.016, 5.197, 7.207], [2.546, 5.066, 7.234], [-5.137, 5.136, 7.239], [-5.127, 3.81, 8.059], [-0.088, 1.245, 8.071], [-2.513, 3.768, 8.113], [-4.994, 6.371, 8.139], [-1.477, 2.262, 9.216], [0.253, 4.516, 9.208], [-3.797, 4.881, 9.284], [-6.364, 2.672, 9.366], [-3.984, 1.398, 10.202], [-6.294, 5.085, 10.756], [-0.594, 0.594, 11.326], [-2.973, 4.734, 11.764], [-5.359, 2.87, 12.108], [-0.262, 4.308, 12.239], [-2.506, 2.158, 12.502], [-4.988, 6.177, 12.923], [-1.904, 5.929, 13.974], [0.618, 2.009, 13.759], [-4.208, 3.885, 14.385], [0.935, 5.301, 14.453], [-6.453, 2.276, 15.134], [-1.432, 3.384, 14.836], [-3.266, 1.853, 16.181], [-5.687, 5.69, 16.262], [-2.977, 5.134, 16.658], [-0.398, 1.42, 16.709], [-5.284, 3.253, 17.429], [-0.197, 4.434, 17.105]]}, "structure_relaxed_in_r2scan": {"lattice_angstrom": [[2.555, 5.11, 0.0], [-7.665, 2.555, 0.0], [-2.376, -0.378, 33.009]], "species": ["Au", "Nb", "Nb", "Au", "Au", "Au", "Au", "Nb", "Nb", "Au", "Nb", "Au", "N", "N", "N", "N", "B", "B", "B", "B", "B", "B", "B", "N", "N", "N", "N", "N", "N", "N", "B", "B", "B", "B", "B", "B", "B", "N", "N", "N", "N", "N", "N", "N", "B", "B", "B", "B", "B", "B", "B", "N", "N", "N", "N", "N", "N", "N", "B", "B", "B", "B", "B", "B", "B", "N", "N", "N", "N", "N", "N", "N", "B", "B", "B", "B", "B", "B", "B", "N", "N", "N", "N", "N", "N", "N", "B", "B", "B", "B", "B", "B", "B", "N", "N", "N", "N", "N", "N", "N", "B", "B", "B", "B", "B", "B", "B", "N", "N", "N", "N", "N", "N", "N", "B", "B", "B", "B", "B", "B", "B", "N", "N", "N", "N", "N", "N", "N", "B", "B", "B", "B", "B", "B", "B", "N", "N", "N", "N", "N", "N", "N", "B", "B", "B", "B", "B", "B", "B", "N", "N", "N", "N", "Nb", "Au", "Nb", "Nb", "Au", "Au", "Au", "Au", "Nb", "Nb", "Au", "Au", "Au", "Au", "Nb", "Nb", "Au", "Au", "Au", "Au", "Nb", "Nb", "Au", "Au"], "cartesian_positions_angstrom": [[0.141, 3.301, -14.568], [-4.575, 5.284, -14.007], [-1.954, 1.353, -14.124], [-6.756, 3.361, -13.655], [-1.827, 4.812, -13.245], [-4.18, 2.562, -13.218], [1.443, 4.449, -12.504], [-0.462, 2.491, -11.701], [-3.756, 6.592, -11.463], [-5.663, 4.128, -11.096], [-0.478, 5.966, -11.008], [-2.885, 3.812, -10.772], [-1.175, 1.335, -10.356], [-0.044, 3.946, -9.989], [-5.008, 6.429, -9.93], [-2.421, 6.327, -9.945], [1.308, 3.873, -9.164], [-3.807, 6.374, -9.022], [-1.178, 3.844, -9.019], [-1.475, 1.285, -8.98], [-4.06, 3.807, -8.938], [-1.298, 6.377, -8.924], [-5.962, 3.842, -8.946], [-6.371, 5.122, -8.183], [-1.316, 2.567, -8.155], [1.266, 5.122, -8.158], [-6.346, 2.567, -8.143], [-3.821, 5.106, -8.104], [-1.3, 5.081, -8.091], [-3.846, 2.542, -8.065], [0.015, 2.542, -7.266], [-7.659, 2.576, -7.267], [-2.566, 2.571, -7.206], [0.003, 5.089, -7.218], [-5.105, 5.139, -7.22], [-2.562, 5.087, -7.202], [-5.11, 2.54, -7.178], [-0.0, 1.279, -6.347], [0.007, 3.818, -6.334], [-2.552, 1.271, -6.321], [-5.109, 6.406, -6.329], [-5.116, 3.842, -6.306], [-2.558, 3.827, -6.296], [-2.559, 6.375, -6.296], [-1.276, 1.279, -5.427], [-6.393, 3.84, -5.422], [1.279, 3.834, -5.426], [-1.272, 3.823, -5.415], [-1.274, 6.383, -5.411], [-3.835, 6.389, -5.412], [-3.837, 3.835, -5.407], [1.278, 2.558, -4.517], [1.28, 5.111, -4.521], [-3.836, 5.111, -4.508], [-1.272, 5.106, -4.513], [-1.276, 2.551, -4.513], [-6.392, 2.559, -4.516], [-3.837, 2.554, -4.51], [2.555, 5.111, -3.615], [0.001, 2.555, -3.614], [-5.113, 2.555, -3.612], [-5.111, 5.111, -3.612], [0.003, 5.109, -3.615], [-2.558, 2.554, -3.613], [-2.554, 5.11, -3.612], [0.0, 1.278, -2.71], [0.0, 3.832, -2.71], [-5.11, 3.832, -2.71], [-5.11, 6.387, -2.71], [-2.555, 1.278, -2.71], [-2.555, 3.832, -2.71], [-2.555, 6.387, -2.71], [-3.832, 6.387, -1.807], [-6.387, 3.832, -1.807], [-1.278, 6.387, -1.807], [-3.832, 3.832, -1.807], [1.278, 3.832, -1.807], [-1.278, 1.278, -1.807], [-1.278, 3.832, -1.807], [-6.387, 2.555, -0.903], [-6.387, 5.11, -0.903], [-3.832, 2.555, -0.903], [-3.832, 5.11, -0.903], [1.278, 5.11, -0.903], [-1.278, 2.555, -0.903], [-1.278, 5.11, -0.903], [-2.555, 5.11, 0.0], [-5.11, 2.555, 0.0], [0.0, 5.11, 0.0], [-2.555, 2.555, 0.0], [-5.11, 5.11, 0.0], [0.0, 0.0, 0.0], [0.0, 2.555, 0.0], [-2.555, 6.387, 0.903], [-5.11, 3.832, 0.903], [-2.555, 1.278, 0.903], [-2.555, 3.832, 0.903], [-5.11, 6.387, 0.903], [0.0, 1.278, 0.903], [0.0, 3.832, 0.903], [-1.278, 3.832, 1.807], [-1.278, 6.387, 1.807], [1.278, 3.832, 1.807], [-1.278, 1.278, 1.807], [-3.832, 3.832, 1.807], [-3.832, 6.387, 1.807], [-6.387, 3.832, 1.807], [-1.278, 5.11, 2.71], [-3.832, 2.555, 2.71], [1.278, 5.11, 2.71], [-1.278, 2.555, 2.71], [-3.832, 5.11, 2.71], [-6.387, 2.555, 2.71], [-6.387, 5.11, 2.71], [-0.0, 2.558, 3.608], [0.001, 5.113, 3.608], [-5.112, 5.113, 3.612], [0.0, -0.004, 3.614], [-2.553, 2.554, 3.613], [-2.554, 5.11, 3.609], [-5.111, 2.553, 3.61], [-5.112, 3.835, 4.513], [-2.557, 1.275, 4.515], [0.0, 1.28, 4.508], [-0.003, 3.842, 4.508], [-2.554, 6.379, 4.511], [-2.548, 3.835, 4.518], [-5.114, 6.383, 4.524], [-3.831, 3.835, 5.401], [-1.272, 1.284, 5.408], [-1.255, 3.833, 5.418], [-6.395, 3.836, 5.41], [-3.826, 6.378, 5.422], [1.256, 3.842, 5.426], [-3.841, 1.272, 5.417], [-1.264, 2.576, 6.293], [-3.818, 5.09, 6.321], [-6.388, 2.546, 6.296], [1.255, 5.116, 6.323], [-3.838, 2.523, 6.312], [1.257, 2.579, 6.333], [-1.258, 5.139, 6.384], [-5.106, 2.694, 7.12], [0.002, 2.434, 7.213], [-2.533, 4.916, 7.184], [-2.556, 2.559, 7.175], [0.027, 5.292, 7.244], [2.522, 5.074, 7.241], [-5.147, 5.121, 7.253], [-5.148, 3.788, 8.055], [-0.094, 1.242, 8.068], [-2.546, 3.764, 8.13], [-5.012, 6.361, 8.149], [-1.56, 2.161, 9.238], [0.239, 4.342, 9.136], [-3.885, 4.819, 9.352], [-6.359, 2.616, 9.353], [-4.008, 1.284, 10.228], [-6.378, 5.01, 10.811], [-0.657, 0.544, 11.34], [-2.993, 4.618, 11.807], [-5.369, 2.809, 12.1], [-0.255, 4.252, 12.332], [-2.562, 2.065, 12.592], [-4.998, 6.119, 12.907], [-1.941, 5.824, 14.046], [0.633, 1.934, 13.812], [-4.227, 3.806, 14.423], [0.913, 5.213, 14.516], [-6.506, 2.175, 15.147], [-1.442, 3.274, 14.882], [-3.309, 1.785, 16.241], [-5.729, 5.628, 16.334], [-3.03, 5.005, 16.693], [-0.431, 1.288, 16.821], [-5.333, 3.186, 17.452], [-0.232, 4.381, 17.156]]}}], "notes_on_the_results": {"notes": ["the search could add or remove atoms at the chemical potentials given, as if from a reservoir, and the interface energy includes what that gained; had the two crystals been their only source, with pure elements left over, the same cells would give 4.60 J/m², or less if those elements reacted in turn"]}, "run_times": ["structure search with the learned potential PET-MAD, 2 runs (148 to 177 atoms): 701 to 801 s each on 16 vCPUs (AMD EPYC).", "r²SCAN relaxation in our DFT code (177 atoms): 290 s on 16 vCPUs (AMD EPYC).", "r²SCAN single point in our DFT code (177 atoms): 1,515 s on 16 vCPUs (Intel Xeon)."]}